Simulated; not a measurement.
{"formula": "Hf4SiC2As", "space_group": "P-6m2", "property": "Bader charges", "method": {"name": "r²SCAN, with Bader's analysis of the density", "program": "our DFT code", "known_error": "In our tests on over 100 crystals, our DFT code's and VASP's mean charges of an element differed by 0.01 e in the median, and by about 0.3 e at most, in perchlorates, where our DFT code's match a calculation with all the electrons."}, "notes": ["Sites are numbered by element in the order of the structure's list, and are given only where an element's atoms differ by 0.05 e or more.", "A Bader charge is not an oxidation state: in a salt it's usually smaller, and in an alloy it also counts how the atoms share the space.", "Our own script averages the atoms' charges, and gives any maximum of the density on a bond between two like atoms of a non-metal or metalloid to those atoms.", "Electrons between the atoms, as in an electride, count as an atom's unless the density has a maximum there.", "The values leave out spin–orbit coupling."], "structure": {"cell": {"a": 3.36, "c": 12.809}, "sites": [["Hf", "2g", 0, 0, 0.3527], ["Hf", "2h", "1/3", "2/3", 0.1583], ["Si", "1a", 0, 0, 0], ["C", "2i", "2/3", "1/3", 0.256], ["As", "1d", "1/3", "2/3", 0.5]], "relaxed_in": "r²SCAN", "starting_structure": "a calculated one from the Open Quantum Materials Database"}, "values": {"mean_charges_e": {"Hf": 1.78, "Si": -1.25, "C": -2.21, "As": -1.44}, "charges_of_unlike_sites_e": {"Hf1": 1.83, "Hf2": 1.72}, "mean_basin_volumes_Å3": {"Hf": 12.7, "Si": 23.2, "C": 14.4, "As": 22.2}}, "ground_state": {"method": "r²SCAN", "program": "our DFT code", "energy_above_hull_meV_per_atom": 87, "magnetic_order": "none"}, "repeats": [{"of": "Bader's analysis", "report": ["The program critic2 divided VASP's r²SCAN density of our DFT code's structure among the atoms by Bader's method.", "Bader charges, in e, as each element's mean: Hf +1.72, Si −1.21, C −2.14 and As −1.40.", "Where an element's atoms differ, their charges by site are: Hf1 +1.78 and Hf2 +1.66."]}], "run_times": {"this_property": ["Our DFT code, r²SCAN single point with Bader charges (8 atoms, 900 k-points): 37 s on 4 vCPUs (AMD EPYC)."]}}